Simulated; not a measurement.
{"what": "the Si 2p and N 1s XPS lines at a defect", "defect": "a dangling bond on Si, backed by two C and one N", "place": "0.7 Å into the 4H-SiC from interface 1, 4H-SiC(11-20) under nitrided SiO₂", "stack": "nitrided SiO₂ on 4H-SiC(11-20)", "series": ["XPS lines: the dangling bonds of one stack, in a stack of nitrided SiO₂ on 4H-SiC(11-20)"], "model": "The clean cell has 251 atoms and is 10.7 × 10.1 Å in the plane. It repeats 15 Å of 4H-SiC and 12 Å of amorphous SiO₂, with no vacuum. In the plane the 4H-SiC has r²SCAN's lattice constant (a = 3.078 Å). The film is one small, fully bonded network of about 2.3 g/cm³, which stands in for the glass. Each face has seven Si–O and one C–Si bonds to the film, with six threefold N atoms in place of C. The cell is one of 48 networks that were annealed by switching bonds under a model of springs, with four H atoms on chosen sorts of site. The learned potential PET-MAD relaxed the lowest, and r²SCAN chose among eight for a low energy, a clean gap, a small field in the channel and a usual density. The cell was aged until 47 anneals and pushes with PET-MAD proposed nothing that r²SCAN put 0.01 eV lower. r²SCAN then relaxed its atoms and its period. A real interface has many local structures, and this is only one.", "method": "XPS binding energies by ΔSCF in VASP 6.6.1, with plane waves to 420 eV and PAW potentials, in the screened hybrid HSE06, the meta-GGA r²SCAN and the GGA PBEsol, each self-consistent. A binding energy is the total energy with one core electron taken from one atom, less the ground state's, with the atoms held. The valence electrons relax about the hole. The hole is spherical and has no spin, and the other core electrons are frozen, so there are no multiplets, spin–orbit splittings, satellites or widths. The structures were relaxed beforehand in our DFT code's HSE06. The runs have the one k-point (¼, ¼, ¼). The electron leaves the cell, and the hole's periodic images are removed by this study's own solution of Komsa and Pasquarello's model, with the layers' calculated optical permittivities. That leaves a lone hole at its nearest interface, with the thick layer on each side going on for ever, and with any layer of under 8.5 Å between them as it is. No layer has free carriers. The defect has the lowest form that a search found near its site, from starts that were built by rule or proposed by learned potentials. It's named as it was built, and its bonds show what it became. Only a few of the added and near atoms have a hole. Most near ones were picked for a bond to an added atom or for the largest change of their potential in our DFT code, so they aren't typical. Each charge has the spin that a search for lower electronic states found in our DFT code, and keeps it with the hole. Of the charges that stayed at the defect, those given are up to three that HSE06 has lowest as the Fermi level crosses the gap of 4H-SiC, with the one at its top, and the neutral one of a bare O vacancy. None under −4 was tried, and those over +4 only for some impurities and added protons. The defect's own images are removed by that model too, with static permittivities, and its cell is lined up with the clean stack at the far atoms. The PAW files are C, H, N, O and Si_GW. VASP's warning from BRMIX comes once, as a charged cell's run starts from neutral atoms' densities, and is harmless there. Where mixing didn't settle, a run went on by direct minimisation, and any error from FEXCP is that first try's.", "known_errors": "Against measurements, this study's HSE06 values (r²SCAN's at metals) were off on average by 0.32 eV (28.4%) in 55 shifts of atoms at interfaces or defects (with the right sign in 50 of the 51 of 0.3 eV or more), 0.33 eV (12.1%) in 16 shifts between layers (with the right sign in 16 of the 16 of 0.3 eV or more) and 0.42 eV (42% of a typical shift of 1 eV) in 38 lines counted from another element's or from a metal's Fermi level. Our marks are 25% with nine right signs in ten for each of the first two groups, and 0.5 eV for the third. By those, the first misses. Without GeO₂'s values, whose miss led us to change Ge's PAW file, the first group was 0.29 eV (26.6%) off, and the first misses. 49 more measured values have no calculated one. A measured peak's assignment to a bonding is itself often inferred, and some were measured on another shell, as Ga's and Ge's 3d. Of the shifts in the first two groups, Si's 36 were 0.20 eV (10.8%) off. As a test of the frozen core, HSE06's shifts between gas molecules were set against all-electron ΔSCF in PySCF: Si 2p was, on average over 5 shifts, 0.26 eV (12%) too large; N 1s was, on average over 5 shifts, 0.07 eV (2%) off. In r²SCAN, a cell of twice the area moved six shifts in three clean stacks by up to 0.04 eV (4% of a shift of 1 eV), and a 4 × 4 mesh of k-points by up to 0.01. A shift between two layers includes this model's interface dipole. Its error can only be judged from the band offsets, which have the functional's own error too. Over this study's defects the size checks average 0.02, 0.03 and 0.07 eV at charges 0, ±1 and ±2 (about 9, 3 and 6% of the initial-state changes), though far-reaching forms have none. At ±3 and ±4, where few have one, the correction for the defect's images averages 0.4 eV (25%). No higher charge has one, so those are the least sure. ", "notes": ["An unpaired electron splits the lines of the atoms that it lies on, and the values are of the mean.", "No value is given where it wasn't run, as r²SCAN's hole had drawn electrons into an empty level. That is so in HSE06 for Si157 in charge +1 and Si157 in charge 0.", "No value is given where the hole pulls an empty level under the filled ones, and draws electrons into it, which sudden photoemission need not do. That is so in r²SCAN and PBEsol for Si157 in charge +1 and Si157 in charge 0."], "conventions": "A shift is positive where the binding energy is higher, and counts from a layer's mean line in the clean stack: Si 2p from that of the 4H-SiC. A mean line is that of the layer's regular inner atoms, with their mean initial state and the mean screening of up to three of them. A shift's initial-state part is that of the core's Kohn–Sham level in the ground state, and its final-state part is the rest, which comes from how the hole is screened. Each binding energy is calculated as a difference from the same line in a gas, and put on an absolute scale by the measured Si 2p at 107.3 eV in SiH₄ (as given in Ozaki, arXiv:1607.05544, 2016) and N 1s at 405.56 eV in NH₃ (as given in Huang, J. Chem. Theory Comput., 20, 7990, 2024). A shift uses no measured value. The valence edge of 4H-SiC is its bulk's, at the layer's middle in the clean stack, in each functional's own bands, and a crystal's includes spin–orbit coupling. Its distance from this cell's last filled level is our DFT code's, with r²SCAN's for PBEsol. A measurement from the Fermi level is higher by that level's height over the edge. An IAO charge is an atom's charge in our DFT code's intrinsic atomic orbitals, in HSE06, without the hole. Atoms keep their numbers in the clean stack. A depth counts from the plane that divides two layers, which an interface's own atoms can lie on either side of. Both interfaces are 4H-SiC(11-20) under nitrided SiO₂. Added atoms follow the last. A change is an atom's binding energy with the defect, less its own in the clean stack. Places in Å count from the defect's centre, with z across the layers. A size check is what a cell of twice the area, relaxed again, would add to a line's initial-state part, going by the potential at that atom in our DFT code's HSE06. The values don't include it.", "mean_lines_of_the_clean_stack": [{"line": "Si 2p", "layer": "4H-SiC", "inner_atoms": 48, "of_which_a_hole_counts_in_the_mean": 1, "shift_eV": "the zero", "Si 2p binding energy from the valence edge of 4H-SiC, eV": {"HSE06": 99.26, "r²SCAN": 99.61, "PBEsol": 99.83}, "standard_deviation_of_their_initial_state_shifts_in_PBEsol_eV": 0.07, "slope_of_the_layer's_initial_state_shifts_along_z_in_PBEsol_eV_per_nm": 0.0, "part of the line that is screening by the other layers, in the continuum model, eV": 0.04}, {"line": "Si 2p", "layer": "amorphous SiO₂", "inner_atoms": 16, "of_which_a_hole_counts_in_the_mean": 3, "shift_eV": {"HSE06": 2.8, "r²SCAN": 2.86, "PBEsol": 2.62}, "Si 2p binding energy from the valence edge of 4H-SiC, eV": {"HSE06": 102.06, "r²SCAN": 102.47, "PBEsol": 102.45}, "standard_deviation_of_their_initial_state_shifts_in_PBEsol_eV": 0.14, "slope_of_the_layer's_initial_state_shifts_along_z_in_PBEsol_eV_per_nm": 0.04, "part of the line that is screening by the other layers, in the continuum model, eV": -0.16}], "the_same_atoms_in_the_clean_stack": [{"atom": "Si157", "place": "0.7 Å into the 4H-SiC from interface 1", "bonds_angstrom": {"H162": 1.478, "N148": 1.767, "C144": 1.893, "C158": 1.903}, "iao_charge": 1.03, "Si 2p shift, eV": {"HSE06": 0.42, "r²SCAN": 0.45, "PBEsol": 0.38}, "parts_of_PBEsol's_shift_eV": {"initial_state": 0.04, "final_state": 0.34}}, {"atom": "N148", "place": "0.9 Å into the 4H-SiC from interface 1", "bonds_angstrom": {"Si157": 1.767, "Si147": 1.767, "Si129": 1.784}, "bond_angles_degrees": [114, 115, 119], "iao_charge": -1.07, "N 1s binding energy from the valence edge of 4H-SiC, eV": {"HSE06": 396.07, "r²SCAN": 396.45, "PBEsol": 396.78}}], "with_the_defect": [{"charge": "+1", "net_spin_moment_mu_B": 0, "Fermi levels at which our DFT code's HSE06 has it lowest of the charges that stayed at the defect, in eV over the valence edge of 4H-SiC where that layer comes nearest, in a gap of 3.13 eV": [0.0, 1.38], "place": "0.9 Å into the 4H-SiC from interface 1", "atoms_with_a_hole": [{"atom": "Si157", "which": "0.0 Å from the defect's centre", "place": "0.9 Å into the 4H-SiC from interface 1", "bonds_angstrom": {"N148": 1.694, "C144": 1.801, "C158": 1.819}, "bond_angles_degrees": [110, 120, 123], "iao_charge": 1.3, "size_check_eV": -0.01}, {"atom": "N148", "which": "1.7 Å from the defect's centre", "place": "0.8 Å into the 4H-SiC from interface 1", "bonds_angstrom": {"Si157": 1.694, "Si147": 1.802, "Si129": 1.849}, "bond_angles_degrees": [104, 118, 122], "iao_charge": -1.04, "N 1s binding energy from the valence edge of 4H-SiC, eV": {"HSE06": 397.18, "r²SCAN": 397.5, "PBEsol": 397.74}, "change_eV": {"HSE06": 1.11, "r²SCAN": 1.05, "PBEsol": 0.96}, "parts_of_PBEsol's_change_eV": {"initial_state": 1.14, "final_state": -0.18}, "size_check_eV": -0.01}], "near_atoms_angstrom": {"Si157": [0.0, 0.0, 0.0], "N148": [1.45, -0.87, 0.09], "C144": [-1.11, -0.77, -1.19], "C158": [-0.12, 1.79, 0.32], "Si129": [2.49, -0.14, -1.26], "Si125": [-0.17, -0.12, -2.82], "Si139": [0.76, 2.42, -1.31], "Si147": [1.49, -2.65, 0.33], "Si143": [-1.03, -2.69, -1.23], "Si151": [-1.89, 2.51, 0.22], "Si137": [-2.88, -0.1, -1.27], "Si174": [0.9, 2.62, 1.7], "C130": [2.49, 1.75, -1.27], "C126": [-0.18, 1.76, -2.79], "C116": [1.61, -0.75, -2.79], "N160": [-0.09, -3.39, 0.11], "C138": [-2.84, 1.78, -1.23]}, "PBEsol's initial-state changes of the near atoms' lines, with no hole, eV": {"Si157 2p": 1.73, "N148 1s": 1.14, "C144 1s": 1.09, "C158 1s": 1.1, "Si129 2p": 0.71, "Si125 2p": 0.75, "Si139 2p": 0.75, "Si147 2p": 0.62, "Si143 2p": 0.56, "Si151 2p": 0.54, "Si137 2p": 0.51, "Si174 2p": 0.6, "C130 1s": 0.56, "C126 1s": 0.57, "C116 1s": 0.59, "N160 1s": 0.53, "C138 1s": 0.46}}, {"charge": "0", "net_spin_moment_mu_B": 1, "hirshfeld_spins_in_dft's_HSE06": {"Si157": 0.61}, "Fermi levels at which our DFT code's HSE06 has it lowest of the charges that stayed at the defect, in eV over the valence edge of 4H-SiC where that layer comes nearest, in a gap of 3.13 eV": [1.39, 2.76], "place": "0.7 Å into the 4H-SiC from interface 1", "atoms_with_a_hole": [{"atom": "Si157", "which": "0.0 Å from the defect's centre", "place": "0.7 Å into the 4H-SiC from interface 1", "bonds_angstrom": {"N148": 1.772, "C144": 1.898, "C158": 1.91}, "bond_angles_degrees": [103, 111, 116], "iao_charge": 0.87, "size_check_eV": 0.0}, {"atom": "N148", "which": "1.8 Å from the defect's centre", "place": "0.9 Å into the 4H-SiC from interface 1", "bonds_angstrom": {"Si147": 1.765, "Si157": 1.772, "Si129": 1.787}, "bond_angles_degrees": [114, 115, 120], "iao_charge": -1.05, "N 1s binding energy from the valence edge of 4H-SiC, eV": {"HSE06": 396.04, "r²SCAN": 396.42, "PBEsol": 396.76}, "change_eV": {"HSE06": -0.03, "r²SCAN": -0.03, "PBEsol": -0.02}, "parts_of_PBEsol's_change_eV": {"initial_state": 0.07, "final_state": -0.09}, "size_check_eV": 0.0}], "near_atoms_angstrom": {"Si157": [0.0, 0.0, 0.0], "N148": [1.58, -0.77, -0.21], "C144": [-0.98, -0.65, -1.49], "C158": [0.01, 1.91, 0.02], "Si129": [2.56, -0.05, -1.52], "Si147": [1.6, -2.52, 0.04], "Si125": [-0.07, -0.02, -3.06], "Si139": [0.85, 2.51, -1.57], "Si143": [-0.92, -2.55, -1.52], "Si151": [-1.75, 2.62, -0.06], "Si137": [-2.75, 0.0, -1.55], "Si174": [0.99, 2.74, 1.39], "N160": [0.02, -3.27, -0.18], "C130": [2.6, 1.86, -1.55], "O243": [-2.53, 2.18, 1.28], "C116": [1.71, -0.64, -3.08], "C126": [-0.07, 1.87, -3.08]}, "PBEsol's initial-state changes of the near atoms' lines, with no hole, eV": {"Si157 2p": 0.14, "N148 1s": 0.07, "C144 1s": 0.1, "C158 1s": 0.1, "Si129 2p": 0.01, "Si147 2p": 0.0, "Si125 2p": 0.01, "Si139 2p": 0.01, "Si143 2p": 0.0, "Si151 2p": 0.0, "Si137 2p": 0.0, "Si174 2p": 0.0, "N160 1s": 0.01, "C130 1s": 0.01, "O243 1s": -0.02, "C116 1s": 0.02, "C126 1s": 0.01}}, {"charge": "−1", "net_spin_moment_mu_B": 0, "Fermi levels at which our DFT code's HSE06 has it lowest of the charges that stayed at the defect, in eV over the valence edge of 4H-SiC where that layer comes nearest, in a gap of 3.13 eV": [2.77, 3.13], "place": "0.4 Å into the 4H-SiC from interface 1", "atoms_with_a_hole": [{"atom": "Si157", "which": "0.0 Å from the defect's centre", "place": "0.4 Å into the 4H-SiC from interface 1", "bonds_angstrom": {"N148": 1.881, "C158": 2.032, "C144": 2.047}, "bond_angles_degrees": [94, 100, 107], "iao_charge": 0.37, "Si 2p shift, eV": {"HSE06": -1.68, "r²SCAN": -1.67, "PBEsol": -1.5}, "parts_of_PBEsol's_shift_eV": {"initial_state": -1.6, "final_state": 0.1}, "change_eV": {"HSE06": -2.1, "r²SCAN": -2.12, "PBEsol": -1.88}, "parts_of_PBEsol's_change_eV": {"initial_state": -1.64, "final_state": -0.24}, "size_check_eV": 0.01}, {"atom": "N148", "which": "1.9 Å from the defect's centre", "place": "0.9 Å into the 4H-SiC from interface 1", "bonds_angstrom": {"Si147": 1.733, "Si129": 1.744, "Si157": 1.881}, "bond_angles_degrees": [109, 121, 121], "iao_charge": -1.05, "N 1s binding energy from the valence edge of 4H-SiC, eV": {"HSE06": 394.83, "r²SCAN": 395.23, "PBEsol": 395.66}, "change_eV": {"HSE06": -1.24, "r²SCAN": -1.21, "PBEsol": -1.12}, "parts_of_PBEsol's_change_eV": {"initial_state": -0.98, "final_state": -0.14}, "size_check_eV": 0.01}], "near_atoms_angstrom": {"Si157": [0.0, 0.0, 0.0], "N148": [1.68, -0.68, -0.48], "C158": [0.09, 2.01, -0.25], "C144": [-0.89, -0.55, -1.76], "Si147": [1.68, -2.4, -0.23], "Si143": [-0.84, -2.43, -1.78], "Si129": [2.62, 0.04, -1.77], "Si151": [-1.64, 2.71, -0.34], "Si137": [-2.63, 0.09, -1.81], "N160": [0.11, -3.18, -0.46], "Si174": [1.06, 2.85, 1.09], "Si125": [0.0, 0.07, -3.29], "Si139": [0.92, 2.6, -1.82], "O243": [-2.47, 2.3, 1.0], "O194": [0.64, 2.45, 2.61], "C138": [-2.64, 1.99, -1.78], "N156": [-3.69, -0.54, -0.55]}, "PBEsol's initial-state changes of the near atoms' lines, with no hole, eV": {"Si157 2p": -1.64, "N148 1s": -0.98, "C158 1s": -0.85, "C144 1s": -0.82, "Si147 2p": -0.65, "Si143 2p": -0.58, "Si129 2p": -0.66, "Si151 2p": -0.57, "Si137 2p": -0.54, "N160 1s": -0.58, "Si174 2p": -0.6, "Si125 2p": -0.63, "Si139 2p": -0.62, "O243 1s": -0.49, "O194 1s": -0.49, "C138 1s": -0.44, "N156 1s": -0.44}}], "agreement_of_the_functionals_on_the_changes": {"margin": 0.1, "all methods": {"on_each_atom's_sign": {"agree": 3, "disagree": 0, "too_close_to_tell": 1}, "on_each_pair's_order": {"agree": 6, "disagree": 0}}, "r²SCAN against HSE06": {"on_each_atom's_sign": {"agree": 3, "disagree": 0, "too_close_to_tell": 1}, "on_each_pair's_order": {"agree": 6, "disagree": 0}, "mean_difference": -0.0125, "mean_absolute_difference_as_percent_of_the_mean_size": 2.5, "mean_absolute_difference_in_changes_between_atoms_as_percent_of_their_mean_size": 2.7}, "PBEsol against HSE06": {"on_each_atom's_sign": {"agree": 3, "disagree": 0, "too_close_to_tell": 1}, "on_each_pair's_order": {"agree": 6, "disagree": 0}, "mean_difference": 0.05, "mean_absolute_difference_as_percent_of_the_mean_size": 11.2, "mean_absolute_difference_in_changes_between_atoms_as_percent_of_their_mean_size": 11.3}}, "median minutes for one hole on 32 CPUs, with each functional starting from the last one's orbitals": {"PBEsol": 2.9, "r²SCAN": 3.6, "HSE06": 12.8}, "run_times": ["single points of the ground state in VASP, in PBEsol, then r²SCAN, then HSE06, 4 runs (250 to 251 atoms): 1,236 to 1,920 s each on 32 vCPUs (AMD EPYC).", "single points with a core hole in VASP, in PBEsol, then r²SCAN, then HSE06, 10 runs (250 to 251 atoms): 642 to 2,641 s each on 32 vCPUs (AMD EPYC, Intel Xeon).", "single points with a core hole in VASP, in PBEsol, then r²SCAN, 2 runs (250 atoms): 536 to 563 s each on 32 vCPUs (AMD EPYC)."]}